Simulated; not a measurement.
{"step": "CH2C(C)CHO* → CH2C(C)CO* + H*", "face": "Ru(10-15)", "about": "Part of a network of reactions for the thermal atomic layer deposition of Ru on itself. The slab was cut from the crystal at rev-vdW-DF2's lattice (a = 2.711, c = 4.276 Å), and is 7.2 Å thick, with its lowest 50% of atoms held. It has narrow (0001) terraces, between steps of both close-packed sorts. In rev-vdW-DF2's tests of this slab with Cl, CO and an adatom, a finer k-mesh than the energies' moved an energy of adsorption by up to 0.01 eV (0.6%), a wider cell (where the site was the same) by 0.01 eV (0.6%), and more held layers by 0.13 eV (7.0%), where the percentages are of those energies' mean size.", "method": "Plane-wave PAW DFT in our DFT code. rev-vdW-DF2 made the structures and vibrations, from starts that learned potentials proposed, and r²SCAN+rVV10, optB88-vdW and RPBE are single points on those structures. optB88-vdW is close kin to rev-vdW-DF2, so their agreement shows little, and RPBE has no dispersion, so it binds large fragments too weakly. A star marks what is adsorbed. Each fragment is alone in its cell on a clean face, where a film that grows is crowded and rough. Energies are electronic, with no zero-point energy unless they say so. The slab is Ru80, with its lowest 40 atoms held, in a cell of 1.35 nm² by 22.5 Å, with a dipole correction. Its k-mesh is 2×2 shifted for structures and 3×3 for energies, which are extrapolated from a Gaussian smearing of 0.2 eV. Each energy had a search for lower electronic states. rev-vdW-DF2's also tested for a magnet, and the other methods have spin only where it found one. Wavenumbers are with the slab held still, so by the reduced mass the stretch of a bond to one of its atoms is too low, by up to about half where that atom is much the lighter. Reactants and products are each at their lowest found, and apart, from runs that aren't among those timed here. Atoms count as bonded within 1.22 times the sum of their covalent radii plus 0.1 Å, and hollows of different stacking aren't told apart.", "search": "The learned potential PET-MAD began 18 scans and 40 guesses with the bonds half made, and refined the lowest, which it also tried at 24 other places. Another learned potential climbed from 32 copies of the lowest tops. DFT tried 3 of the lowest paths, and a lower one may exist. Moves between sites and conformers are taken to be faster than the step. One calculator jumped between all these structures, which is the likely cause of any warning on its trajectory's energy.", "known_errors": ["Against 15 barriers of small molecules on Ru, Rh, Ir and NiAl, derived from measurements (three are those of functionals that match molecular beams, one of them RPBE), the mean absolute error was 0.41 eV (46% of the mean size) in rev-vdW-DF2, 0.50 (55%) in r²SCAN+rVV10, 0.35 (39%) in optB88-vdW and 0.16 (18%) in RPBE. On average rev-vdW-DF2 put the 7 from the gas 0.56 eV (77%) too low, the 5 splittings on the surface 0.29 eV (31%) too low and the 3 recombinations 0.28 eV (22%) too high. In rev-vdW-DF2, 29 differences between them of over 0.2 eV (0.87 on average) were 58% off, and 86% had the right sign. So rev-vdW-DF2 missed our pass mark (0.2 eV and 25%, with differences under 50% off and 85% right in sign). RPBE met it. Trends between faces are barely tested. No measured case had a halogen, a precursor or a large ligand, or was on Mo or a silicide.", "A random 162 steps were searched again on PET-MAD alone, about three times as hard and from another seed. In rev-vdW-DF2 its top was over 0.1 eV lower (about 14% of a typical barrier) in 24, and that much higher in 11. Only 10 of the lower ones were converged saddles that lead to the products, and those were at most 0.5 eV lower.", "As a test of the program alone, VASP made r²SCAN+rVV10 single points on the same structures for 1099 steps of smaller fragments without spin. Its barriers differed from our DFT code's by a mean 0.004 eV (0.6% of their mean size), and by at most 0.03."], "outcome": "The top is a saddle that was converged on DFT's forces, with a negative curvature along its mode. DFT relaxations from its two sides gave the structures before and after it. Those could stop at 0.05 eV/Å, so either may be a shelf and no true minimum.", "top_above_the_reactants_eV": {"rev-vdW-DF2": 0.53, "r²SCAN+rVV10": 0.43, "optB88-vdW": 0.66, "RPBE": 0.88, "range": "0.45 eV, 72% of their mean size (0.23 eV without RPBE)"}, "reaction_energy_eV": {"rev-vdW-DF2": -0.15, "r²SCAN+rVV10": -0.28, "optB88-vdW": -0.05, "RPBE": 0.19, "range": "0.47 eV, 281% of their mean size (0.23 eV without RPBE)", "signs": "differ, but only by RPBE's"}, "rates": {"about": "By transition-state theory, at kT/h over the highest in free energy of the top and the two sides, with no tunnelling, diffusion or count of equivalent paths. Where two fragments meet, a constant is per site, and is to be multiplied by both coverages. The adsorbate's atoms vibrate harmonically on a rigid slab, with imaginary modes and those under 50 cm⁻¹ raised to that, which understates the entropy of what is loosely bound.", "°C": [200, 300, 400], "forward": {"rev-vdW-DF2_zero_point_change_to_the_top_eV": -0.16, "rev-vdW-DF2_prefactor_over_the_top_at_300_°C_per_s": "3.6e+12", "log10_rate_constant_per_s": {"rev-vdW-DF2": [8.6, 9.3, 9.9], "r²SCAN+rVV10": [9.6, 10.2, 10.6], "optB88-vdW": [7.2, 8.2, 8.9], "RPBE": [4.8, 6.2, 7.2], "range": [4.8, 4.0, 3.4], "range_without_RPBE": [2.4, 2.0, 1.7]}}, "backward": {"rev-vdW-DF2_zero_point_change_to_the_top_eV": -0.02, "rev-vdW-DF2_prefactor_over_the_top_at_300_°C_per_s": "7.7e+12", "log10_rate_constant_per_s": {"rev-vdW-DF2": [5.8, 7.1, 8.0], "r²SCAN+rVV10": [5.5, 6.8, 7.7], "optB88-vdW": [5.5, 6.9, 7.8], "RPBE": [5.6, 6.9, 7.8], "range": [0.3, 0.3, 0.3], "range_without_RPBE": [0.3, 0.3, 0.3]}}}, "in_rev-vdW-DF2": {"apart": {"CH2C(C)CHO*": "C to 3 Ru; C to 2 Ru; C to 1 Ru (×2); O to 1 Ru", "CH2C(C)CO*": "C to 3 Ru (×2); C to 2 Ru; C to 1 Ru; O to 2 Ru", "H*": "H to 2 Ru"}, "along_the_path": {"before": {"eV_against_the_top_on_the_structures_mesh": -0.15, "parting_C6–H7_Å": 1.18, "bonded": "C to 3 Ru; C to 2 Ru (×2); C to 1 Ru; H to 1 Ru; O to 2 Ru"}, "top": {"eV_against_the_top_on_the_structures_mesh": 0.0, "parting_C6–H7_Å": 1.52, "bonded": "C to 3 Ru; C to 2 Ru (×2); C to 1 Ru; H to 1 Ru; O to 2 Ru"}, "after": {"eV_against_the_top_on_the_structures_mesh": -0.64, "parting_C6–H7_Å": 2.99, "bonded": "C to 3 Ru (×2); C to 2 Ru; C to 1 Ru; H to 3 Ru; O to 2 Ru"}}, "at_the_top": {"bonds_to_the_slab_Å": {"C1–Ru(s)": [1.98, 2.06, 2.09], "C2–Ru(s)": [2.29, 2.52], "C3–Ru(s)": [2.11], "C6–Ru(s)": [2.11, 2.25], "H7–Ru(s)": [1.69], "O8–Ru(s)": [2.21, 2.26]}, "own_bonds_Å": {"C1–C2": 1.46, "C2–C3": 1.46, "C3–H4": 1.1, "C3–H5": 1.1, "C2–C6": 1.49, "C6–O8": 1.34}, "bader_charge_e": -1.36, "bader_charges_e": {"C1": -0.51, "C2": -0.07, "C3": -0.18, "H4": 0.03, "H5": 0.05, "C6": 0.39, "H7": -0.03, "O8": -1.04}, "work_function_eV": {"clean": 4.87, "with_it": 4.71}, "d_band_centre_of_the_bonded_atoms_when_clean_eV": -1.47, "largest_move_of_a_slab_atom_Å": 0.19, "wavenumbers_cm-1": "794i 170 264 278 307 340 396 444 476 552 586 600 625 661 861 898 955 1062 1167 1252 1378 1747 2947 3025", "structure_Å": "C1 0.00 0.00 0.01; C2 0.47 1.15 0.78; C3 1.67 1.15 1.61; H4 1.89 0.18 2.07; H5 1.76 1.99 2.31; C6 -0.24 2.41 0.43; H7 -1.65 2.39 1.00; O8 0.32 3.60 0.67; Ru(s) 0.65 -1.33 -1.41; Ru(s) 0.36 1.40 -1.50; Ru(s) -1.85 -0.24 -0.65; Ru(s) 2.79 1.60 -0.12; Ru(s) -2.05 2.47 -0.64; Ru(s) 0.01 4.10 -1.46; Ru(s) 2.32 4.30 -0.13"}}, "run_times": ["a search for a fragment's poses with the learned potential PET-MAD (88 atoms): 498 s on 16 vCPUs (AMD EPYC).", "a search for a step's saddles with the learned potential PET-MAD (88 atoms): 983 s on 16 vCPUs (AMD EPYC).", "rev-vdW-DF2 search for a saddle and its ends in our DFT code, with the learned potential PET-MAD choosing the steps (88 atoms): 938 s on 16 vCPUs (AMD EPYC).", "rev-vdW-DF2 relaxation of a slab in our DFT code (80 atoms): 45 s on 16 vCPUs (AMD EPYC).", "rev-vdW-DF2 single point on a slab in our DFT code, with a search for lower electronic states, 3 runs (80 to 88 atoms): 29 to 708 s each on 16 vCPUs (AMD EPYC, Intel Xeon).", "r²SCAN+rVV10 single point on a slab in our DFT code, with a search for lower electronic states, 2 runs (80 to 88 atoms): 156 to 217 s each on 16 vCPUs (AMD EPYC).", "optB88-vdW single point on a slab in our DFT code, with a search for lower electronic states, 2 runs (80 to 88 atoms): 54 to 76 s each on 16 vCPUs (AMD EPYC).", "RPBE single point on a slab in our DFT code, with a search for lower electronic states, 2 runs (80 to 88 atoms): 37 to 102 s each on 16 vCPUs (AMD EPYC, Intel Xeon).", "searches for saddles and their ends with a learned potential, and not DFT (88 atoms): 39 s on one shared H100.", "rev-vdW-DF2 force constants of an adsorbate by finite differences in our DFT code, 2 runs (88 atoms): 994 to 1,385 s each on 16 vCPUs (Intel Xeon)."]}